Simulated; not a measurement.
{"formula": "BaCa(CO3)2", "space_group": "P2_1/m", "property": "electronic permittivity and Born charges", "method": {"name": "HSE06 perturbation theory, with the ions held, on the structure from r²SCAN", "program": "dft", "known_error": "In our tests of HSE06 on 19 crystals without moments, the electronic permittivity was typically 2% from the measured one, and at worst 35% too low."}, "notes": ["The indices and the reflectance, at normal incidence, hold well below the gap and above the vibrations, and the polarisability is by Clausius and Mossotti's relation. A single permittivity is a mean over directions, and the single index and the reflectance follow from the mean electronic permittivity. The principal indices are listed lowest first, and the birefringence is their spread.", "Tensors have x along a and y in the plane of a and b, and a Born tensor is that of the atom at its site's listed position, with a row for each direction of the field. An element's sites are numbered in the structure's order.", "The structure's stability wasn't tested in HSE06.", "The remaining notes are on the crystal's structure and ground state.", "The gap in r²SCAN is typically 20 to 30% too narrow, by our tests."], "values": {"electronic_permittivity": 2.65, "refractive_index": 1.63, "principal_refractive_indices": [1.524, 1.673, 1.678], "birefringence": 0.154, "reflectance_below_the_gap": 0.057, "electronic_polarisability_Å3_per_formula_unit": 11.3, "electronic_permittivity_tensor": [[2.72, 0, -0.17], [0, 2.81, 0], [-0.17, 0, 2.4]], "born_charges_e": [{"site": "Ba", "mean": 2.61, "tensor": [[2.67, 0, -0.02], [0, 2.76, 0], [-0.14, 0, 2.41]]}, {"site": "Ca", "mean": 2.58, "tensor": [[2.65, 0, -0.19], [0, 2.53, 0], [0.01, 0, 2.56]]}, {"site": "C1", "mean": 2.19, "tensor": [[2.03, 0, -1.48], [0, 3.18, 0], [-1.32, 0, 1.35]]}, {"site": "C2", "mean": 2.23, "tensor": [[3.09, 0, -0.35], [0, 3.15, 0], [-0.45, 0, 0.45]]}, {"site": "O1", "mean": -1.55, "tensor": [[-1.93, 0, 0.65], [0, -1.33, 0], [0.61, 0, -1.38]]}, {"site": "O2", "mean": -1.56, "tensor": [[-2.62, 0, 0.2], [0, -1.19, 0], [0.22, 0, -0.87]]}, {"site": "O3", "mean": -1.62, "tensor": [[-1.36, -0.36, 0.36], [-0.32, -2.29, 0.46], [0.31, 0.42, -1.23]]}, {"site": "O4", "mean": -1.63, "tensor": [[-1.59, 0.47, 0.23], [0.49, -2.25, -0.13], [0.23, -0.16, -1.03]]}]}, "measured": ["Measured: refractive index 1.525 (barytocalcite, at 589 nm, least principal value).", "Measured: refractive index 1.686 (barytocalcite, at 589 nm, greatest principal value)."], "structure": {"cell": {"a": 6.54, "b": 5.248, "c": 8.093, "beta": 106.2}, "sites": [["Ba", "2e", 0.2102, 0.25, 0.3518], ["Ca", "2e", 0.3038, 0.25, 0.8767], ["C", "2e", 0.7478, 0.25, 0.399], ["C", "2e", 0.7531, 0.25, 0.8854], ["O", "2e", 0.64, 0.25, 0.5086], ["O", "2e", 0.9374, 0.25, 0.8638], ["O", "4f", 0.1923, 0.5382, 0.6538], ["O", "4f", 0.3475, 0.5393, 0.1064]], "relaxed_in": "r²SCAN", "starting_structure": "a measured one from the Crystallography Open Database"}, "ground_state": {"method": "r²SCAN", "program": "dft", "energy_above_hull_meV_per_atom": 0, "magnetic_order": "none"}, "run_times": {"this_property": ["HSE06 single point (20 atoms, 12 k-points): 28 s on 16 vCPUs (AMD EPYC).", "HSE06 DFPT permittivity and Born charges with their ground state (20 atoms, 12 k-points): 4.1 min on 16 vCPUs (Intel Xeon).", "Together these used 73 vCPU-minutes."]}}